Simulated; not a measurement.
{"material": "amorphous Al₀.₈Mg₀.₂O₁.₄ on 4H-SiC", "family": "amorphous insulators on GaN and silicon carbide", "design": {"channel": "4H-SiC", "host": "Al", "guest": "Mg", "share": 0.2, "nitrogen": 0}, "what": "one cell of amorphous Al₀.₈Mg₀.₂O₁.₄", "formula": "Al40Mg10O70", "method": "Quenched from the melt with the learned potential PET-MAD, which also gave the vibrations, and relaxed with its cell in r²SCAN (our DFT code). The gap with vibrations is from one snapshot, so its difference from the gap at rest is noisy. A gap is at Γ. It passes over one filled level for every 20 anions, and up to as many empty ones that are spread over fewer than ten atoms. Our DFT code is version 0.2.0, and VASP is version 6.6.1, in our patched build r10. PET-MAD gives forces in two ways, as the gradient of its energy and by a quicker direct prediction, which needn't agree with it. This cell was quenched with the gradient, and the glasses in the method's own check against measurements with the direct forces. The optical permittivity is from r²SCAN in VASP.", "check_against_measurements": {"summary": "Barriers for holes were compared with 18 photoemission values from three groups, mostly of simple oxides on GaN. A change of insulator within one group's values was 0.63 eV off, against 1.03 eV for predicting no change, but among the metal oxides alone it was hardly better than predicting no change. Barriers for electrons failed the same check (1.6 eV off, no better than no change), and oxynitrides, the interface's own dipole and the other properties are unchecked.", "properties": {"barrier for holes": {"bar": "missed, with an error in a change of 0.63 eV, where 0.5 was allowed and predicting no change gives 1.03", "least_change_taken_as_resolved": "0.65 eV"}}, "failed": {"barrier for electrons": "an error in a change of 1.63 eV, against a bar of 0.50 and 1.60 for predicting no change"}}, "known_limit": "Against 12 measured cases on GaN and SiC, ten of this method's conduction edges were within about 0.8 eV, as often high as low. MgO's was about 3 eV too low, and that of an oxide of Al and Ti 1.5 eV too high. So a change in the barrier for electrons between insulators was no better than predicting none.", "caveats": ["By our own rule, a cell is partly crystallised if its cations' strongest Bragg peak is over half a perfect crystal's. Glassy ones have 0.15 to 0.4 of it, and some lie between.", "The hybrid's gaps of these glasses can miss those of real films by about 2 eV either way. Silica's is 9.9 eV against a measured 8.9 (Afanas'ev and Stesmans, 2000), and MgO's barriers on GaN are 2.3 eV for holes and 0.1 for electrons, against a measured 1.2 and 2.8 (Supardan and colleagues, 2019)."], "quench_ps": 14.4, "partly_crystallised": false, "density_g_cm3": 2.832, "optical_permittivity_zz": 2.637, "gap_ev": {"r2scan": 4.117, "hse06": 5.198, "dielectric_dependent_pbe0": 7.226, "dielectric_dependent_pbe0_with_vibrations": 7.044}, "cations": {"Al": {"anions_around": 4.25, "median_bond_angstrom": 1.789}, "Mg": {"anions_around": 4.7, "median_bond_angstrom": 2.029}}, "largest_force_left_ev_angstrom": 0.025, "structure_from_learned_potential": {"lattice_angstrom": [[11.261, 0.0, 0.0], [0.0, 11.261, 0.0], [0.0, 0.0, 11.261]], "sites_fractional": [["O", 0.6719, 0.1141, 0.9418], ["Al", 0.3616, 0.7743, 0.4734], ["O", 0.1241, 0.183, 0.9969], ["O", 0.183, 0.6105, 0.9871], ["Al", 0.8534, 0.4761, 0.096], ["O", 0.7285, 0.4689, 0.8168], ["Al", 0.2097, 0.2894, 0.0728], ["Mg", 0.4871, 0.7587, 0.9347], ["O", 0.7945, 0.3443, 0.1636], ["Al", 0.0487, 0.3595, 0.4785], ["O", 0.5566, 0.4785, 0.2173], ["O", 0.6446, 0.8693, 0.6806], ["O", 0.3774, 0.4392, 0.4108], ["Mg", 0.4411, 0.0529, 0.4768], ["O", 0.3868, 0.1988, 0.4116], ["O", 0.9492, 0.443, 0.9712], ["O", 0.8796, 0.7289, 0.0122], ["O", 0.5634, 0.7148, 0.0932], ["Al", 0.8604, 0.8721, 0.9615], ["Al", 0.6661, 0.5518, 0.6898], ["O", 0.0094, 0.1812, 0.2184], ["O", 0.8572, 0.1005, 0.3694], ["O", 0.683, 0.9956, 0.1831], ["O", 0.4403, 0.9017, 0.822], ["O", 0.8732, 0.303, 0.7591], ["Al", 0.0574, 0.4737, 0.2622], ["Al", 0.3177, 0.5371, 0.9112], ["Mg", 0.2584, 0.8345, 0.8515], ["Al", 0.9283, 0.8259, 0.4738], ["Al", 0.1012, 0.4785, 0.0041], ["O", 0.4741, 0.0023, 0.0363], ["Al", 0.4044, 0.0342, 0.9018], ["O", 0.2245, 0.8354, 0.4275], ["Al", 0.1339, 0.8951, 0.3106], ["Al", 0.7274, 0.1554, 0.4483], ["O", 0.9751, 0.8655, 0.3295], ["O", 0.1704, 0.4047, 0.5655], ["Al", 0.7334, 0.7729, 0.7644], ["O", 0.5896, 0.8177, 0.3453], ["Al", 0.7839, 0.4422, 0.4545], ["O", 0.6129, 0.3602, 0.9962], ["O", 0.3338, 0.6002, 0.1781], ["O", 0.3123, 0.483, 0.7601], ["Al", 0.9815, 0.0798, 0.4716], ["O", 0.9237, 0.4701, 0.5278], ["Al", 0.2369, 0.705, 0.1044], ["O", 0.4315, 0.0144, 0.2776], ["Al", 0.99, 0.2162, 0.7057], ["O", 0.8678, 0.8634, 0.802], ["Al", 0.7236, 0.7208, 0.0712], ["Al", 0.4853, 0.5848, 0.1333], ["O", 0.7019, 0.425, 0.5913], ["O", 0.4149, 0.6608, 0.3868], ["O", 1.0, 0.7138, 0.5512], ["O", 0.3501, 0.2846, 0.6313], ["Al", 0.2995, 0.3183, 0.4706], ["Al", 0.2325, 0.366, 0.699], ["O", 0.3594, 0.6803, 0.8349], ["O", 0.5521, 0.2259, 0.201], ["O", 0.3059, 0.6985, 0.5994], ["O", 0.7859, 0.7552, 0.2153], ["O", 0.1341, 0.2609, 0.7637], ["Al", 0.5786, 0.9619, 0.2899], ["Mg", 0.1554, 0.7716, 0.5871], ["O", 0.7855, 0.6549, 0.6662], ["O", 0.5958, 0.2811, 0.7564], ["O", 0.7526, 0.2996, 0.3852], ["Mg", 0.5254, 0.5318, 0.4414], ["Mg", 0.3382, 0.9527, 0.1377], ["O", 0.4362, 0.1844, 0.8682], ["Al", 0.1465, 0.1301, 0.8553], ["Al", 0.1536, 0.1539, 0.2907], ["Al", 0.627, 0.514, 0.9352], ["O", 0.9858, 0.536, 0.7545], ["O", 0.9962, 0.2174, 0.5505], ["O", 0.2519, 0.0212, 0.8767], ["O", 0.6189, 0.0429, 0.4247], ["Mg", 0.9622, 0.7323, 0.1731], ["O", 0.1658, 0.2799, 0.3885], ["O", 0.6309, 0.6671, 0.8398], ["Al", 0.9315, 0.5951, 0.6242], ["Al", 0.5014, 0.9276, 0.6844], ["O", 0.7015, 0.5677, 0.399], ["Al", 0.9914, 0.9275, 0.7231], ["Al", 0.6336, 0.0007, 0.0351], ["O", 0.1238, 0.8507, 0.7375], ["O", 0.1561, 0.5464, 0.3492], ["O", 0.2371, 0.397, 0.9574], ["Mg", 0.641, 0.8796, 0.5064], ["O", 0.2841, 0.2126, 0.1865], ["O", 0.1131, 0.0451, 0.4015], ["O", 0.7816, 0.7982, 0.4587], ["O", 0.9629, 0.3769, 0.3415], ["O", 0.9542, 0.9545, 0.568], ["O", 0.9542, 0.5579, 0.1817], ["O", 0.751, 0.1694, 0.5971], ["O", 0.4553, 0.8832, 0.538], ["Al", 0.461, 0.2136, 0.7114], ["Al", 0.4216, 0.179, 0.2609], ["Al", 0.7313, 0.2959, 0.6798], ["Al", 0.384, 0.61, 0.6951], ["O", 0.7292, 0.5575, 0.0483], ["O", 0.4668, 0.536, 0.9778], ["O", 0.4781, 0.0764, 0.6484], ["O", 0.0145, 0.0758, 0.7783], ["O", 0.7001, 0.8652, 0.9768], ["O", 0.9203, 0.9619, 0.0712], ["O", 0.1803, 0.0059, 0.1995], ["Al", 0.6268, 0.3519, 0.1581], ["Al", 0.5877, 0.2347, 0.9096], ["O", 0.5223, 0.5751, 0.6301], ["O", 0.3162, 0.8146, 0.0287], ["Al", 0.7104, 0.7165, 0.3451], ["Al", 0.3078, 0.5575, 0.334], ["Al", 0.8871, 0.4466, 0.8269], ["Al", 0.8798, 0.2584, 0.2763], ["Mg", 0.048, 0.0665, 0.0964], ["Mg", 0.8435, 0.951, 0.235], ["O", 0.1201, 0.4004, 0.1403], ["O", 0.1338, 0.7713, 0.1961]]}, "structure_after_r2scan": {"lattice_angstrom": [[10.961, 0.067, -0.195], [0.067, 11.271, 0.085], [-0.195, 0.085, 11.597]], "sites_fractional": [["O", 0.6783, 0.1148, 0.9532], ["Al", 0.3564, 0.772, 0.4794], ["O", 0.1297, 0.1856, 0.9904], ["O", 0.1789, 0.6159, 0.9948], ["Al", 0.8548, 0.4705, 0.088], ["O", 0.728, 0.4668, 0.8177], ["Al", 0.2168, 0.2894, 0.0683], ["Mg", 0.4939, 0.76, 0.9314], ["O", 0.7933, 0.3448, 0.1613], ["Al", 0.0456, 0.3606, 0.4752], ["O", 0.5584, 0.4747, 0.203], ["O", 0.6487, 0.8672, 0.6756], ["O", 0.3821, 0.4374, 0.4082], ["Mg", 0.4398, 0.0492, 0.4742], ["O", 0.3894, 0.1984, 0.4091], ["O", 0.9489, 0.4368, 0.9675], ["O", 0.8832, 0.737, 0.0254], ["O", 0.5622, 0.7159, 0.0904], ["Al", 0.8573, 0.8758, 0.9655], ["Al", 0.6666, 0.5482, 0.6934], ["O", 0.9957, 0.1738, 0.2172], ["O", 0.8583, 0.1073, 0.3745], ["O", 0.6913, 0.9944, 0.1891], ["O", 0.4474, 0.9032, 0.8203], ["O", 0.8765, 0.303, 0.7535], ["Al", 0.067, 0.4619, 0.2598], ["Al", 0.3086, 0.5405, 0.913], ["Mg", 0.2505, 0.8347, 0.858], ["Al", 0.9278, 0.8247, 0.4696], ["Al", 0.0947, 0.4866, 0.0248], ["O", 0.4734, 0.0049, 0.0364], ["Al", 0.4069, 0.0303, 0.9001], ["O", 0.2177, 0.8377, 0.4333], ["Al", 0.1334, 0.8972, 0.3112], ["Al", 0.7257, 0.1572, 0.4489], ["O", 0.9701, 0.872, 0.3295], ["O", 0.1723, 0.4055, 0.5587], ["Al", 0.7358, 0.768, 0.7616], ["O", 0.5859, 0.8181, 0.3425], ["Al", 0.7723, 0.4412, 0.4586], ["O", 0.6098, 0.3584, 0.9901], ["O", 0.3381, 0.6075, 0.1811], ["O", 0.3059, 0.4846, 0.7649], ["Al", 0.9865, 0.0796, 0.4746], ["O", 0.9197, 0.4679, 0.5245], ["Al", 0.2352, 0.7117, 0.107], ["O", 0.433, 0.0163, 0.2746], ["Al", 0.9933, 0.2179, 0.6982], ["O", 0.8652, 0.8633, 0.8084], ["Al", 0.7258, 0.7177, 0.0776], ["Al", 0.4863, 0.5855, 0.1262], ["O", 0.6952, 0.423, 0.5938], ["O", 0.4127, 0.6604, 0.3985], ["O", 0.0013, 0.7102, 0.549], ["O", 0.3569, 0.2906, 0.6262], ["Al", 0.3019, 0.3192, 0.4675], ["Al", 0.2352, 0.3688, 0.6924], ["O", 0.3505, 0.6841, 0.838], ["O", 0.5549, 0.2233, 0.1999], ["O", 0.3034, 0.7014, 0.6044], ["O", 0.7858, 0.716, 0.223], ["O", 0.1417, 0.2594, 0.7574], ["Al", 0.5842, 0.9627, 0.2911], ["Mg", 0.1521, 0.7817, 0.5932], ["O", 0.7862, 0.6507, 0.6676], ["O", 0.6017, 0.2719, 0.7569], ["O", 0.7477, 0.3024, 0.3863], ["Mg", 0.5179, 0.5324, 0.4696], ["Mg", 0.3364, 0.9581, 0.1353], ["O", 0.4376, 0.1789, 0.8599], ["Al", 0.1472, 0.1324, 0.8532], ["Al", 0.1513, 0.1554, 0.2896], ["Al", 0.6259, 0.5143, 0.9316], ["O", 0.99, 0.5283, 0.7481], ["O", 0.0007, 0.2176, 0.5482], ["O", 0.2499, 0.018, 0.8768], ["O", 0.6212, 0.0402, 0.4248], ["Mg", 0.9621, 0.726, 0.183], ["O", 0.1635, 0.2829, 0.3836], ["O", 0.6329, 0.6702, 0.8388], ["Al", 0.9334, 0.5912, 0.6204], ["Al", 0.5021, 0.9259, 0.6828], ["O", 0.6851, 0.5655, 0.4095], ["Al", 0.9834, 0.9303, 0.7242], ["Al", 0.6367, 0.0023, 0.0438], ["O", 0.1184, 0.8511, 0.7398], ["O", 0.1587, 0.5477, 0.3416], ["O", 0.2357, 0.4055, 0.9663], ["Mg", 0.6392, 0.8728, 0.5049], ["O", 0.2841, 0.2097, 0.1862], ["O", 0.1164, 0.0488, 0.4009], ["O", 0.7798, 0.7874, 0.4591], ["O", 0.9605, 0.3809, 0.3378], ["O", 0.9555, 0.952, 0.5663], ["O", 0.9772, 0.548, 0.1564], ["O", 0.7522, 0.1699, 0.5938], ["O", 0.4542, 0.8808, 0.5389], ["Al", 0.4631, 0.2079, 0.7084], ["Al", 0.4246, 0.1791, 0.2629], ["Al", 0.7315, 0.2917, 0.6771], ["Al", 0.3773, 0.6131, 0.7053], ["O", 0.7317, 0.5581, 0.04], ["O", 0.465, 0.5408, 0.9747], ["O", 0.4747, 0.0737, 0.643], ["O", 0.0124, 0.0785, 0.7729], ["O", 0.6958, 0.8668, 0.9864], ["O", 0.9198, 0.9742, 0.0638], ["O", 0.1761, 0.0089, 0.2031], ["Al", 0.6234, 0.3488, 0.1488], ["Al", 0.5916, 0.2322, 0.907], ["O", 0.5159, 0.5725, 0.6426], ["O", 0.3091, 0.8214, 0.0296], ["Al", 0.7032, 0.7092, 0.3465], ["Al", 0.3139, 0.5594, 0.3303], ["Al", 0.8921, 0.443, 0.8243], ["Al", 0.8735, 0.2634, 0.2791], ["Mg", 0.0508, 0.0759, 0.0893], ["Mg", 0.8668, 0.9931, 0.2305], ["O", 0.1255, 0.3863, 0.1445], ["O", 0.1357, 0.7756, 0.202]]}, "run_times": ["r²SCAN and HSE06 on the channel's crystal in our DFT code (8 atoms): 8 s on 16 vCPUs (Intel Xeon).", "melt and quench of the insulator on the channel with PET-MAD, 10 runs (300 atoms): 950 to 1,777 s each on 16 vCPUs (AMD EPYC, Intel Xeon).", "r²SCAN relaxation of the stack in our DFT code, 10 runs (396 atoms): 153 to 339 s each on 16 vCPUs (Intel Xeon).", "melt, quench and vibrations of the glass with PET-MAD, on its energy's gradient, 6 runs (120 atoms): 5,809 to 6,019 s each on 4 vCPUs (AMD EPYC).", "r²SCAN relaxation of the glass in our DFT code, 6 runs (120 atoms): 62 to 354 s each on 16 vCPUs (AMD EPYC, Intel Xeon).", "levels of the glass in our DFT code, once with HSE06 and twice with dielectric-dependent PBE0, 6 runs (120 atoms): 157 to 385 s each on 16 vCPUs (AMD EPYC, Intel Xeon)."]}